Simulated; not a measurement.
{"formula": "K2Ta4O11", "space_group": "R-3c", "property": "relaxed structure and formation energy", "method": {"name": "r²SCAN", "program": "dft", "known_error": "On oxides and halides in our tests, it missed measured formation enthalpies by 0.07 eV per atom and volumes by 1% on average. Its competing phases and elements may have used one too. Put on one zero, their energies agreed within 0.13 meV per atom in nine of ten, but about one magnetic run in fifty ended in another state."}, "notes": ["A learned potential took the relaxation's first steps, and DFT finished it. No distortion of lower symmetry was looked for, except any that an order of spins or orbitals brings, so the crystal may be unstable against one.", "The values with spin–orbit coupling rest on a further run, with no atom moved. All the others leave it out.", "The hull is built from a list of measured and predicted phases of these elements, in the same method. Most of those were relaxed by a learned potential and then loosely by DFT, which in a few left the potential's cell as it was.", "In our tests the cohesive energies of 22 transition metals missed by 0.4 eV per atom on average, and a compound carries its elements' errors in proportion.", "A label such as Ta1 counts that element's sites, in the structure's order.", "The formation energy is relative to bcc K, bcc Ta and O₂ molecules.", "Our list of phases has no other structure of this formula, so none was compared.", "In a wide-gap oxide of Ti, V, Nb, Ta, Mo or W, the gap in r²SCAN is typically 0 to 15% below the measured edge of absorption, by our tests.", "With spin–orbit coupling a gap in r²SCAN is usually too narrow, so it needn't be nearer the real one than the gap without."], "caution": "Some of these results are doubtful; see the notes after them.", "structure": {"cell": {"a": 6.284, "c": 36.95}, "sites": [["K", "12c", 0, 0, 0.174], ["Ta", "6b", 0, 0, 0], ["Ta", "18e", 0.3653, 0, 0.25], ["O", "12c", 0, 0, 0.0936], ["O", "18e", 0.7551, 0, 0.25], ["O", "36f", 0.0387, 0.2717, 0.5316]], "relaxed_in": "r²SCAN", "before_relaxation": {"source": "a calculated one from the Materials Project", "space_group": "R-3c", "cell": {"a": 6.293, "c": 37.003}, "sites": [["K", "12c", 0, 0, 0.174], ["Ta", "6b", 0, 0, 0], ["Ta", "18e", 0.3652, 0, 0.25], ["O", "12c", 0, 0, 0.0936], ["O", "18e", 0.7548, 0, 0.25], ["O", "36f", 0.038, 0.2714, 0.5316]]}}, "values": {"formation_energy_eV_per_atom": -3.022, "energy_above_hull_meV_per_atom": 0, "cohesive_energy_eV_per_atom": 6.83, "band_gap_eV": 3.87, "gap_is_direct": false, "least_direct_gap_eV": 4.01, "density_g_per_cm3": 7.71, "volume_Å3_per_atom": 12.39, "magnetic_order": "none", "formation_energy_with_spin_orbit_eV_per_atom": -3.018, "band_gap_with_spin_orbit_eV": 3.74, "least_direct_gap_with_spin_orbit_eV": 3.95, "dimensions_of_bonding": 3, "is_polar": false, "nearest_neighbours_Å": {"Ta–O": 1.95, "K–O": 2.66}, "neighbours": {"K": "10 O at 2.66 to 3.20 Å", "Ta1": "6 O at 1.98 Å [TaO₆ octahedron]", "Ta2": "7 O (6 at 1.95 to 2.04 and 1 at 2.45 Å) [TaO₇ pentagonal bipyramid]", "O1": "3 Ta at 2.04 Å and 1 K at 2.97 Å", "O2": "3 Ta (2 at 2.03 and 1 at 2.45 Å, the nearest two 158° apart) and 2 K at 3.20 Å", "O3": "2 Ta at 1.95 and 1.98 Å (138° apart) and 2 K at 2.66 and 2.71 Å"}, "shortest_distances_of_other_pairs_Å": {"Ta–Ta": 3.47, "K–Ta": 3.63, "K–K": 3.67}, "lowest_mixture_of_other_formulas": [{"formula": "KTa5O13", "space_group": "Pbcm", "share_of_atoms": 0.559, "formation_energy_eV_per_atom": -3.068, "structure_is_from": "the Materials Project"}, {"formula": "KTaO3", "space_group": "Pm-3m", "share_of_atoms": 0.441, "formation_energy_eV_per_atom": -2.928, "structure_is_from": "the Materials Project"}], "energy_above_that_mixture_meV_per_atom": -16}, "notes_on_the_results": {"notes": ["Through its 6 O, Ta1 shares corners with 6 Ta (Ta–O–Ta 138°). Through its 7 O, Ta2 shares edges with 4 Ta, and corners with 4 Ta. That count leaves out K.", "The relaxed crystal is itself among the listed phases, one from the Materials Project, and the Materials Project or the COD lists a sample in its space group.", "No moments survive from a start with parallel spins.", "The band gap is indirect, from Γ to the zone-boundary point k = (0, 0.5, 1). The least direct gap lies at the zone-boundary point k = (0, 0.5, 1). Here k is in the reciprocal axes of the conventional cell.", "Its band edges weren't searched for again with spin–orbit coupling, so its gap with that may be too wide."]}, "run_times": {"relaxation_and_ground_state": ["The learned potential PET-MAD, first guess at the structure, which DFT may not use (34 atoms): 18 s on 4 vCPUs (AMD EPYC).", "r²SCAN single point, 2 runs (34 atoms): 15 s (16 k-points) and 16 s (32 k-points, spin-polarised) on 4 vCPUs.", "r²SCAN single point (34 atoms, 100 k-points): 13 s on 16 vCPUs (Intel Xeon).", "r²SCAN relaxation (34 atoms, 32 k-points, 6 steps): 34 s on 4 vCPUs (Intel Xeon Platinum 8488C).", "r²SCAN single point with band energies, 2 runs (34 atoms, 32 k-points): 24 s (bands at 21 k-points) and 47 s (bands at 39 k-points) on 4 vCPUs (Intel Xeon Platinum 8488C).", "r²SCAN+SOC single point with band energies (34 atoms, 16 k-points, bands at 10 k-points): 3 s on one H100 GPU.", "Together these used 14 vCPU-minutes and 3 s of an H100."]}}